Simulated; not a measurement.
{"formula": "YbCu4In", "space_group": "F-43m", "property": "plasma frequency and Fermi velocity", "method": {"name": "r²SCAN", "program": "The DFT code and BoltzTraP2 26.3.1", "known_error": "In our tests on 28 metals, its plasma frequencies missed the measured ones by 13% in the median and were mostly too high, most of all in the magnets Fe and FeSn, at 1.7 and 2.6 times the measured."}, "notes": ["BoltzTraP2 interpolated the bands from 195 irreducible k-points. The sums over the Fermi surface are at 300 K, without spin–orbit coupling. The plasma frequency is Drude's, unscreened. All electrons are taken to have one mean free path λ, which isn't calculated. Correlations that make electrons heavier are left out.", "The remaining notes are on the crystal's structure and ground state.", "r²SCAN binds trivalent Yb too weakly, by about 0.6 eV for each Yb atom beyond its usual error, and divalent YbCl₂ by 0.4, in our tests against measurement. It also puts Yb's filled 4f levels too high, which narrows the gap of a compound of divalent Yb or closes it."], "caution": "The crystal's structure or ground state is in some doubt; see the notes after the results.", "structure": {"cell": {"a": 7.155}, "sites": [["Yb", "4a", 0, 0, 0], ["Cu", "16e", 0.6245, 0.6245, 0.6245], ["In", "4c", 0.25, 0.25, 0.25]], "relaxed_in": "r²SCAN", "starting_structure": "a measured one from the Crystallography Open Database"}, "values": {"plasma_frequency_eV": 4.17, "rms_fermi_velocity_1e5_m_per_s": 3.93, "resistivity_times_mean_free_path_1e-16_ohm_m2": 12.2}, "ground_state": {"method": "r²SCAN", "program": "dft", "energy_above_hull_meV_per_atom": 0, "magnetic_order": "none"}, "notes_on_the_results": {"notes": ["On their own k-mesh, these sums have 0.66 states per eV and atom at the Fermi level.", "The remaining notes are on the crystal's structure and ground state.", "Spin–orbit coupling takes the ground state's density of states at the Fermi level from 0.65 to 0.91 per eV per atom. So large a change may come from a sharp peak, and is then unreliable."]}, "run_times": {"this_property": ["r²SCAN single point with band energies, 5 runs (6 atoms, 8×8×8 k-mesh): from 14 s (bands at 35 k-points) to 57 s (bands at 320 k-points) on 4 vCPUs (AMD EPYC), summing to 3.1 min.", "BoltzTraP2, band interpolation and Boltzmann transport, 3 runs (6 atoms, 9 bands): from 9 s (35 irreducible k-points) to 12 s (84 irreducible k-points) on 4 vCPUs (AMD EPYC), summing to 32 s.", "Together these used 15 vCPU-minutes."]}}